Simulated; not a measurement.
{"series": "Ions by the loss of X from Y(O)X, in the gas", "what_changes": "the ligand X", "about": "These values are gathered from the members' own records, and the series may have further members that aren't given here. A pair of members is compared in the methods that have both. The methods disagree on it if two put it in opposite orders, each by more than any stated margin, and it's otherwise too close to tell if one is within that margin. Signs are counted likewise. A percentage is null where the mean size is within the margin. Agreement between methods doesn't show that they're right.", "quantities": [{"quantity": "the threshold at 0 K of dissociative attachment, with the electron on what is lost, in eV", "methods_and_checks": ["A threshold is the least energy that an electron has to bring for the parts at rest, with no barrier or resonance calculated, and a negative one means that the step gives out energy. Single points in PySCF, in a triple-zeta basis with diffuse functions (quadruple zeta for CCSD(T)), on ωB97X-D3(BJ) structures, with a shared spin–orbit shift and, unless the value is vertical, zero-point energy. A member may never have been made. Each ion has the lowest form that any start reached. Other isomers weren't searched for, and may lie lower. Thresholds of attachment aren't checked against measurements."], "members": [{"member": "e⁻ + YOF → YO + F⁻ (X = F)", "ωB97M-V": 2.66, "PBE0-D3(BJ)": 2.57, "r²SCAN-D4": 2.68, "B2GP-PLYP-D3(BJ)": 2.5, "CCSD(T)": 2.53}, {"member": "e⁻ + YOCl → YO + Cl⁻ (X = Cl)", "ωB97M-V": 1.2, "PBE0-D3(BJ)": 1.13, "r²SCAN-D4": 1.18, "B2GP-PLYP-D3(BJ)": 1.16, "CCSD(T)": 1.1}, {"member": "e⁻ + YOBr → YO + Br⁻ (X = Br)", "ωB97M-V": 0.89, "PBE0-D3(BJ)": 0.81, "r²SCAN-D4": 0.85, "B2GP-PLYP-D3(BJ)": 0.89, "CCSD(T)": 0.77}, {"member": "e⁻ + YO(OH) → YO + OH⁻ (X = OH, hydroxo)", "ωB97M-V": 2.96, "PBE0-D3(BJ)": 2.88, "r²SCAN-D4": 2.94, "B2GP-PLYP-D3(BJ)": 2.81, "CCSD(T)": 2.78}], "agreement": {"margin": 0.05, "all methods": {"on_each_member's_sign": {"agree": 4, "disagree": 0}, "on_each_pair's_order": {"agree": 6, "disagree": 0}}, "PBE0-D3(BJ) against ωB97M-V": {"on_each_member's_sign": {"agree": 4, "disagree": 0}, "on_each_pair's_order": {"agree": 6, "disagree": 0}, "mean_difference": -0.08, "mean_absolute_difference_as_percent_of_the_mean_size": 4.2, "mean_absolute_difference_in_changes_between_members_as_percent_of_their_mean_size": 0.8}, "r²SCAN-D4 against ωB97M-V": {"on_each_member's_sign": {"agree": 4, "disagree": 0}, "on_each_pair's_order": {"agree": 6, "disagree": 0}, "mean_difference": -0.015, "mean_absolute_difference_as_percent_of_the_mean_size": 1.3, "mean_absolute_difference_in_changes_between_members_as_percent_of_their_mean_size": 2.3}, "B2GP-PLYP-D3(BJ) against ωB97M-V": {"on_each_member's_sign": {"agree": 4, "disagree": 0}, "on_each_pair's_order": {"agree": 6, "disagree": 0}, "mean_difference": -0.0875, "mean_absolute_difference_as_percent_of_the_mean_size": 4.5, "mean_absolute_difference_in_changes_between_members_as_percent_of_their_mean_size": 7.7}, "CCSD(T) against ωB97M-V": {"on_each_member's_sign": {"agree": 4, "disagree": 0}, "on_each_pair's_order": {"agree": 6, "disagree": 0}, "mean_difference": -0.133, "mean_absolute_difference_as_percent_of_the_mean_size": 6.9, "mean_absolute_difference_in_changes_between_members_as_percent_of_their_mean_size": 3.3}}}, {"quantity": "the threshold at 0 K of dissociative ionisation, in eV", "methods_and_checks": ["A threshold is the least energy that an electron has to bring for the parts at rest, with no barrier or resonance calculated, and a negative one means that the step gives out energy. Single points in PySCF, in a triple-zeta basis with diffuse functions (quadruple zeta for CCSD(T)), on ωB97X-D3(BJ) structures, with a shared spin–orbit shift and, unless the value is vertical, zero-point energy. A member may never have been made. Each ion has the lowest form that any start reached. Other isomers weren't searched for, and may lie lower. The check that follows covers only the members that are marked as within it. On 16 measured thresholds of dissociative ionisation (of halomethanes, three hydrides and three carbonyls), ωB97M-V is off by a mean of 0.25 eV (2.1%), which passes the limit of 3% that was set beforehand, as do its trends."], "members": [{"member": "e⁻ + YOF → YO⁺ + F + 2 e⁻ (X = F)", "ωB97M-V": 11.99, "PBE0-D3(BJ)": 11.91, "r²SCAN-D4": 12.03, "B2GP-PLYP-D3(BJ)": 11.98, "CCSD(T)": 11.99}, {"member": "e⁻ + YOCl → YO⁺ + Cl + 2 e⁻ (X = Cl)", "ωB97M-V": 10.78, "PBE0-D3(BJ)": 10.77, "r²SCAN-D4": 10.81, "B2GP-PLYP-D3(BJ)": 10.79, "CCSD(T)": 10.74}, {"member": "e⁻ + YOBr → YO⁺ + Br + 2 e⁻ (X = Br)", "ωB97M-V": 10.11, "PBE0-D3(BJ)": 10.2, "r²SCAN-D4": 10.24, "B2GP-PLYP-D3(BJ)": 10.25, "CCSD(T)": 10.15}, {"member": "e⁻ + YO(OH) → YO⁺ + OH + 2 e⁻ (X = OH, hydroxo)", "ωB97M-V": 10.65, "PBE0-D3(BJ)": 10.58, "r²SCAN-D4": 10.61, "B2GP-PLYP-D3(BJ)": 10.67, "CCSD(T)": 10.67}], "agreement": {"margin": 0.05, "all methods": {"on_each_member's_sign": {"agree": 4, "disagree": 0}, "on_each_pair's_order": {"agree": 6, "disagree": 0}}, "PBE0-D3(BJ) against ωB97M-V": {"on_each_member's_sign": {"agree": 4, "disagree": 0}, "on_each_pair's_order": {"agree": 6, "disagree": 0}, "mean_difference": -0.0175, "mean_absolute_difference_as_percent_of_the_mean_size": 0.6, "mean_absolute_difference_in_changes_between_members_as_percent_of_their_mean_size": 9.9}, "r²SCAN-D4 against ωB97M-V": {"on_each_member's_sign": {"agree": 4, "disagree": 0}, "on_each_pair's_order": {"agree": 6, "disagree": 0}, "mean_difference": 0.04, "mean_absolute_difference_as_percent_of_the_mean_size": 0.6, "mean_absolute_difference_in_changes_between_members_as_percent_of_their_mean_size": 9.0}, "B2GP-PLYP-D3(BJ) against ωB97M-V": {"on_each_member's_sign": {"agree": 4, "disagree": 0}, "on_each_pair's_order": {"agree": 6, "disagree": 0}, "mean_difference": 0.04, "mean_absolute_difference_as_percent_of_the_mean_size": 0.4, "mean_absolute_difference_in_changes_between_members_as_percent_of_their_mean_size": 8.0}, "CCSD(T) against ωB97M-V": {"on_each_member's_sign": {"agree": 4, "disagree": 0}, "on_each_pair's_order": {"agree": 6, "disagree": 0}, "mean_difference": 0.005, "mean_absolute_difference_as_percent_of_the_mean_size": 0.2, "mean_absolute_difference_in_changes_between_members_as_percent_of_their_mean_size": 4.5}}}, {"quantity": "the threshold at 0 K of dissociative attachment, with the electron on what remains, in eV", "methods_and_checks": ["A threshold is the least energy that an electron has to bring for the parts at rest, with no barrier or resonance calculated, and a negative one means that the step gives out energy. Single points in PySCF, in a triple-zeta basis with diffuse functions (quadruple zeta for CCSD(T)), on ωB97X-D3(BJ) structures, with a shared spin–orbit shift and, unless the value is vertical, zero-point energy. A member may never have been made. Each ion has the lowest form that any start reached. Other isomers weren't searched for, and may lie lower. Thresholds of attachment aren't checked against measurements."], "members": [{"member": "e⁻ + YOF → YO⁻ + F (X = F)", "ωB97M-V": 4.68, "PBE0-D3(BJ)": 4.6, "r²SCAN-D4": 4.88, "B2GP-PLYP-D3(BJ)": 4.6, "CCSD(T)": 4.5}, {"member": "e⁻ + YOCl → YO⁻ + Cl (X = Cl)", "ωB97M-V": 3.47, "PBE0-D3(BJ)": 3.47, "r²SCAN-D4": 3.66, "B2GP-PLYP-D3(BJ)": 3.42, "CCSD(T)": 3.25}, {"member": "e⁻ + YOBr → YO⁻ + Br (X = Br)", "ωB97M-V": 2.8, "PBE0-D3(BJ)": 2.89, "r²SCAN-D4": 3.09, "B2GP-PLYP-D3(BJ)": 2.87, "CCSD(T)": 2.65}, {"member": "e⁻ + YO(OH) → YO⁻ + OH (X = OH, hydroxo)", "ωB97M-V": 3.34, "PBE0-D3(BJ)": 3.27, "r²SCAN-D4": 3.46, "B2GP-PLYP-D3(BJ)": 3.3, "CCSD(T)": 3.18}], "agreement": {"margin": 0.05, "all methods": {"on_each_member's_sign": {"agree": 4, "disagree": 0}, "on_each_pair's_order": {"agree": 6, "disagree": 0}}, "PBE0-D3(BJ) against ωB97M-V": {"on_each_member's_sign": {"agree": 4, "disagree": 0}, "on_each_pair's_order": {"agree": 6, "disagree": 0}, "mean_difference": -0.015, "mean_absolute_difference_as_percent_of_the_mean_size": 1.7, "mean_absolute_difference_in_changes_between_members_as_percent_of_their_mean_size": 10.1}, "r²SCAN-D4 against ωB97M-V": {"on_each_member's_sign": {"agree": 4, "disagree": 0}, "on_each_pair's_order": {"agree": 6, "disagree": 0}, "mean_difference": 0.2, "mean_absolute_difference_as_percent_of_the_mean_size": 5.6, "mean_absolute_difference_in_changes_between_members_as_percent_of_their_mean_size": 9.0}, "B2GP-PLYP-D3(BJ) against ωB97M-V": {"on_each_member's_sign": {"agree": 4, "disagree": 0}, "on_each_pair's_order": {"agree": 6, "disagree": 0}, "mean_difference": -0.025, "mean_absolute_difference_as_percent_of_the_mean_size": 1.7, "mean_absolute_difference_in_changes_between_members_as_percent_of_their_mean_size": 8.0}, "CCSD(T) against ωB97M-V": {"on_each_member's_sign": {"agree": 4, "disagree": 0}, "on_each_pair's_order": {"agree": 6, "disagree": 0}, "mean_difference": -0.177, "mean_absolute_difference_as_percent_of_the_mean_size": 5.0, "mean_absolute_difference_in_changes_between_members_as_percent_of_their_mean_size": 4.0}}}]}